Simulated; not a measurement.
{"formula": "La2Ni4PdSi3", "space_group": "P-4m2", "property": "Bader charges", "method": {"name": "r²SCAN, with Bader's analysis of the density", "program": "our DFT code", "known_error": "In our tests on over 100 crystals, our DFT code's and VASP's mean charges of an element differed by 0.01 e in the median, and by about 0.3 e at most, in perchlorates, where our DFT code's match a calculation with all the electrons."}, "notes": ["Sites are numbered by element in the order of the structure's list, and are given only where an element's atoms differ by 0.05 e or more.", "A Bader charge is not an oxidation state: in a salt it's usually smaller, and in an alloy it also counts how the atoms share the space.", "Our own script averages the atoms' charges, and gives any maximum of the density on a bond between two like atoms of a non-metal or metalloid to those atoms.", "Electrons between the atoms, as in an electride, count as an atom's unless the density has a maximum there."], "values": {"mean_charges_e": {"La": 1.55, "Ni": -0.5, "Pd": -0.58, "Si": -0.18}, "charges_of_unlike_sites_e": {"Ni1": -0.52, "Ni2": -0.53, "Ni3": -0.47, "Si1": -0.24, "Si2": -0.15}, "mean_basin_volumes_Å3": {"La": 19.8, "Ni": 14.4, "Pd": 18.1, "Si": 16.2}}, "structure": {"cell": {"a": 4.105, "c": 9.742}, "sites": [["La", "2g", 0, 0.5, 0.2509], ["Ni", "1a", 0, 0, 0], ["Ni", "1b", 0.5, 0.5, 0], ["Ni", "2g", 0, 0.5, 0.6434], ["Pd", "1c", 0.5, 0.5, 0.5], ["Si", "1d", 0, 0, 0.5], ["Si", "2g", 0, 0.5, 0.884]], "relaxed_in": "r²SCAN", "starting_structure": "a calculated one from the Alexandria database"}, "ground_state": {"method": "r²SCAN", "program": "our DFT code", "energy_above_hull_meV_per_atom": 92, "magnetic_order": "none"}, "run_times": {"this_property": ["Our DFT code, r²SCAN single point with Bader charges (10 atoms, 576 k-points): 56 s on 4 vCPUs (AMD EPYC)."]}}